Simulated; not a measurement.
{"formula": "CdReO4Cl", "space_group": "C2/m", "property": "effective masses", "method": {"name": "r²SCAN without spin–orbit coupling or phonons, as the bare bands' conductivity masses, averaged over each edge's carriers at 300 K", "program": "The DFT code and BoltzTraP2 26.3.1"}, "notes": ["A carrier's mass is the harmonic mean over directions.", "The distance to the next band is the least at one k-point, among the states within 0.1 eV of the edge.", "Spin–orbit coupling on its heavy atoms can change the masses markedly.", "Values are capped at 50 mₑ. A heavier mass is only rough, and the interpolation's noise can make it far too light.", "Coordinates of k are in the reciprocal axes of the conventional cell.", "The remaining notes are on the crystal's structure and ground state.", "The gap in r²SCAN is typically 20 to 30% too narrow, by our tests."], "caution": "Some of these results are doubtful; see the notes after them.", "values": {"electron_mass_mₑ": 4.6, "electron_masses_by_direction_mₑ": {"along b": 2.2, "at 3° from [101]": 6.0, "at 7° from [10−1]": 24}, "electron_density_of_states_mass_mₑ": 6.7, "effective_density_of_conduction_states_at_300_K_per_cm3": 4.3e+20, "conduction_bottom_at": "near k = (0.51, 0, 0.04)", "distance_to_the_next_conduction_band_eV": 0.14, "hole_mass_mₑ": 6.9, "hole_masses_by_direction_mₑ": {"along b": 3.3, "along a": 7.8, "normal to the ab plane": "over 50"}, "hole_density_of_states_mass_mₑ": 7.6, "effective_density_of_valence_states_at_300_K_per_cm3": 5.2e+20, "valence_top_at": "zone-boundary point k = (1, 0, −0.5)", "distance_to_the_next_valence_band_eV": 0.08}, "structure": {"cell": {"a": 9.2, "b": 7.347, "c": 9.823, "beta": 119.72}, "sites": [["Cd", "4i", 0.1584, 0, 0.1992], ["Re", "4i", 0.3564, 0, 0.6578], ["O", "4i", 0.2079, 0, 0.4606], ["O", "4i", 0.4468, 0, 0.3236], ["O", "8j", 0.17, 0.3088, 0.2549], ["Cl", "4i", 0.157, 0, 0.9406]], "relaxed_in": "r²SCAN", "starting_structure": "a calculated one from the Alexandria database"}, "ground_state": {"method": "r²SCAN", "program": "dft", "energy_above_hull_meV_per_atom": 11, "magnetic_order": "none"}, "notes_on_the_results": {"notes": ["Holes, whose edge lies at the zone-boundary point k = (1, 0, −0.5): 3.26 mₑ along b, 7.84 along a and 1200 normal to the ab plane, with a harmonic mean of 6.90. Their density-of-states mass, with all bands and valleys, is 7.57 mₑ. At the edge's own wavevector, the next band lies 0.17 eV lower. Among the states within 0.1 eV of the edge, that vertical distance falls to about 0.08 eV."], "on_the_method": {"known_error": "We have no test on bands as narrow as its electrons' and holes', whose masses depend strongly on the functional, and whose real carriers often hop as small polarons."}}, "run_times": {"this_property": ["r²SCAN single point with band energies, 4 runs (14 atoms, 36 k-points): from 6 s (bands at 55 k-points) to 22 s (bands at 320 k-points) on 16 vCPUs, summing to 60 s.", "r²SCAN single point with band energies (14 atoms, 36 k-points, bands at 1 k-point): 9 s on 4 vCPUs (Intel Xeon).", "BoltzTraP2, band interpolation and Boltzmann transport (14 atoms, 7 bands, 304 irreducible k-points): 4 s on 4 vCPUs (AMD EPYC).", "Together these used 17 vCPU-minutes."]}}